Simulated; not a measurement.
{"series": "Mo on Bi's site in different crystals", "what_changes": "the host, in order of its band gap", "about": "These values are gathered from the members' own records, and the series may have further members that aren't given here. A pair of members is compared in the methods that have both. The methods disagree on it if two put it in opposite orders, each by more than any stated margin, and it's otherwise too close to tell if one is within that margin. Signs are counted likewise. A percentage is null where the mean size is within the margin. Agreement between methods doesn't show that they're right.", "quantities": [{"quantity": "the donor level, at which it stops being positive, in eV below the conduction-band bottom", "methods_and_checks": ["Each member is one guest atom in a supercell at one k-point, corrected for the cell's size, and usually by a larger cell in r²SCAN, which in narrow gaps has four. With VASP its structures were searched for in PBEsol and relaxed in r²SCAN, with rVV10 where that is named. The hybrids HSE06 and DD-RSH-CAM, in our DFT code, start mainly from those and from each other's, and r²SCAN's levels are set against HSE06's band edges, so the three aren't independent. Spin–orbit coupling is left out. Where an element has several sites, members may be on different ones. A value that isn't settled is left out, and the members' own records have further doubts. On 104 measured levels r²SCAN was 14% of the gap off on average, which passed our mark. It missed on 3d metals on a site and in Ge. On 105 measured levels HSE06 was 13% of the gap off on average, which passed our mark. It missed on 3d metals on a site, on interstitials and in Ge. On 98 measured levels DD-RSH-CAM was 16% of the gap off on average, which passed our mark. It missed on 3d metals on a site, on interstitials, in Ge, on single acceptors, on interstitial hydrogen and on 3d metals. The tests of the method as it's run here weren't blind: the calculation, and our rules for which values count, were refined after results on those cases had been seen, though nothing was fitted to them. In earlier blind tests against measurement, all three passed our mark on hydrogen and missed it on single donors, and r²SCAN passed it on 3d metals and missed it on single acceptors. A level in the gap is never negative, so the tally of signs says nothing here."], "members": [{"member": "BiSbTe3 (P2/m)", "note": "None was found in HSE06 and DD-RSH-CAM. None is counted, though there may be one, in r²SCAN+rVV10."}, {"member": "Bi2Se3 (R-3m)", "note": "None was found in DD-RSH-CAM.", "r²SCAN+rVV10": 0.59, "HSE06": 0.7}, {"member": "Bi2Te3 (R-3m)", "note": "None was found in HSE06 and DD-RSH-CAM. None is counted, though there may be one, in r²SCAN+rVV10."}, {"member": "SrBi2Ta2O9 (Cmc2_1)", "note": "It is (+2/0) in DD-RSH-CAM. It isn't settled in r²SCAN.", "HSE06": 0.99, "DD-RSH-CAM": 1.47}]}, {"quantity": "formation energy from the elements at 0 K, with the Fermi level in mid-gap, in eV", "methods_and_checks": ["The guest comes from its element at 0 K, and any atom that it replaces returns to its own, so no compound limits their chemical potentials. The Fermi level is in the middle of HSE06's gap, and each method has its own lowest charge there. The elements have r²SCAN's structures and magnetic orders in each method, but for weak moments and moves worth under 0.05 eV, and any change that r²SCAN found in a larger supercell is added in each. Unless it's noted otherwise, the r²SCAN and rev-vdW-DF2 values are VASP's, shifted by our DFT code's difference from it on single points in r²SCAN. The HSE06 value comes from the same code and supercells as its levels, with no dispersion forces. The rev-vdW-DF2 value comes from single points in VASP on r²SCAN's structures and spins, at each charge within 0.5 eV of the lowest in r²SCAN. HSE06's and rev-vdW-DF2's formation energies haven't been checked against measurements."], "members": [{"member": "BiSbTe3 (P2/m)", "note": "HSE06's value rests on elemental Mo, and a hybrid is poorly suited to a metal with partly filled d bands.", "r²SCAN+rVV10": 0.79, "HSE06": 0.45, "rev-vdW-DF2": 1.38}, {"member": "Bi2Se3 (R-3m)", "note": "The charge in mid-gap is 0 in r²SCAN+rVV10, 0 in HSE06, +1 in rev-vdW-DF2. HSE06's value rests on elemental Mo, and a hybrid is poorly suited to a metal with partly filled d bands.", "r²SCAN+rVV10": 0.51, "HSE06": 0.09, "rev-vdW-DF2": 1.0}, {"member": "Bi2Te3 (R-3m)", "note": "HSE06's value rests on elemental Mo, and a hybrid is poorly suited to a metal with partly filled d bands.", "r²SCAN+rVV10": 0.94, "HSE06": 0.58, "rev-vdW-DF2": 1.59}, {"member": "SrBi2Ta2O9 (Cmc2_1)", "note": "HSE06's value rests on elemental Mo, and a hybrid is poorly suited to a metal with partly filled d bands.", "r²SCAN": -2.2, "HSE06": -2.2, "rev-vdW-DF2": -1.85}], "agreement": {"margin": 0.1, "all methods": {"on_each_member's_sign": {"agree": 3, "disagree": 0, "too_close_to_tell": 1}, "on_each_pair's_order": {"agree": 6, "disagree": 0}}, "rev-vdW-DF2 against HSE06": {"on_each_member's_sign": {"agree": 3, "disagree": 0, "too_close_to_tell": 1}, "on_each_pair's_order": {"agree": 6, "disagree": 0}, "mean_difference": 0.8, "mean_absolute_difference_as_percent_of_the_mean_size": 96.4, "mean_absolute_difference_in_changes_between_members_as_percent_of_their_mean_size": 23.0}, "r²SCAN+rVV10 against HSE06": {"on_each_member's_sign": {"agree": 2, "disagree": 0, "too_close_to_tell": 1}, "on_each_pair's_order": {"agree": 3, "disagree": 0}, "mean_difference": 0.373, "mean_absolute_difference_as_percent_of_the_mean_size": 100.0, "mean_absolute_difference_in_changes_between_members_as_percent_of_their_mean_size": 16.3}}}]}